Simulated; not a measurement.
{"formula": "TcO2", "space_group": "P2_1/c", "property": "lattice thermal conductivity", "of": {"temperature_K": 300}, "method": {"name": "the phonons' Boltzmann equation with three-phonon, four-phonon and isotope scattering but none by spins, and wave-like tunnelling between branches, on forces from r²SCAN", "program": "The DFT code, phono3py 4.13 and FourPhonon 1.3, with our own scripts for the force constants", "known_error": "In our test of r²SCAN near 300 K on 44 crystals that are bonded in three dimensions, it lay typically 13% above single crystals' measured values and 50% above polycrystals', and one in ten was off by a factor of 2. None of those was a metal or a magnet, or held hydrogen."}, "notes": ["The conductivity is a mean over directions, for the perfect lattice as it is at 0 K, whether or not that survives to this temperature.", "The force constants were fitted to the forces in 58 randomly displaced supercells, with Born charges found by perturbation theory with PBEsol+U, on the crystal as relaxed in that, with a U of 3.5 eV on Tc.", "The forces are those of the antiferromagnetic state that was calculated, at 0 K. Heat that the spins carry is left out, and so is their scattering of phonons. That scattering would lower the lattice's part, above all where the spins are disordered. In our test at 300 K, MnF₂, MnO and MnTe, and NiO and Fe₂O₃ with a U, came out at 0.7 to 1.4 times their measured conductivities, but Cr₂O₃ at 3.4 times.", "The strongest bonds set the cubic forces' share, which says little of a loosely held atom.", "The carriers' medians are weighted by the heat that each mode carries, and that of the free path needn't be the product of the other two. These medians follow whichever modes still carry the heat, so more scattering can raise them.", "Branches are counted from the lowest at each wavevector.", "The phonons' mesh has 729 wavevectors, and a listed mode's share of the heat is that of all its equivalent wavevectors together. The modes nearest Γ also stand for the longer waves that the mesh misses, so their shares, and those of the lowest frequencies, depend on the mesh.", "Tunnelling between branches is in the conductivity, and is left out of the shares of the heat and of the medians.", "The grains' walls are taken to scatter every phonon. The values by axis within one grain include tunnelling.", "An element's sites are numbered in the order in which the structure lists them.", "The heat capacity and the diffusivity too are the vibrations' alone.", "Tc is taken as one isotope, and the defects that radioactive decay leaves in a real crystal, which lower its conductivity, are left out.", "Wavevectors q are in the reciprocal axes of the conventional cell.", "The remaining notes are on the crystal's structure and ground state.", "r²SCAN can choose the wrong magnetic order, or give one to a crystal that really has none."], "caution": "The crystal's structure or ground state is in some doubt; see the notes after the results.", "structure": {"cell": {"a": 5.508, "b": 4.804, "c": 5.533, "beta": 117.84}, "sites": [["Tc", "4e", 0.2375, 0.0079, 0.2208], ["O", "4e", 0.1139, 0.7015, 0.3791], ["O", "4e", 0.3938, 0.1839, 0.5944]], "relaxed_in": "r²SCAN", "starting_structure": "a calculated one from the Materials Project"}, "values": {"conductivity_W_per_m_K": 30, "conductivity_by_axis_W_per_m_K": {"a": 28, "b": 36, "c": 29}, "principal_conductivities_W_per_m_K": [22, 32, 36], "isotopically_pure_conductivity_W_per_m_K": 30, "conductivity_in_100_nm_grains_W_per_m_K": 16, "conductivity_by_axis_within_one_100_nm_grain_W_per_m_K": {"a": 15, "b": 18, "c": 16}, "frequency_below_which_heat_is_carried_in_100_nm_grains_cm-1": {"50%": 135, "90%": 274}, "percent_of_heat_by_the_lowest_three_branches_in_100_nm_grains": 59, "lattice_thermal_diffusivity_mm2_per_s": 11, "isochoric_heat_capacity_MJ_per_m3_K": 2.78, "heat_carriers": {"median_free_path_nm": 82, "median_speed_km_per_s": 3.9, "median_lifetime_ps": 17, "percent_of_heat_capacity_that_carries_half_the_heat": 1.5}, "frequency_below_which_heat_is_carried_cm-1": {"50%": 102, "90%": 232}, "percent_of_heat_by_frequency_cm-1": {"0 to 50": 18, "50 to 100": 32, "100 to 150": 22, "150 to 200": 13, "200 to 250": 9, "250 to 300": 3, "over 300": 4}, "percent_of_heat_by_branch": {"1": 32, "2": 25, "3": 17, "4": 6, "5": 2, "6": 2, "7 to 36": 15}, "modes_that_carry_the_most_heat": [{"branch": 1, "at": "q = (0, 1/9, 0)", "equivalent_wavevectors": 2, "frequency_cm-1": 32, "speed_km_per_s": 4.1, "lifetime_ps": 340, "percent_of_heat": 3.5}, {"branch": 1, "at": "q = (1/9, 0, −1/9)", "equivalent_wavevectors": 2, "frequency_cm-1": 30, "speed_km_per_s": 3.9, "lifetime_ps": 320, "percent_of_heat": 2.5}, {"branch": 2, "at": "q = (1/9, 1/9, −1/9)", "equivalent_wavevectors": 4, "frequency_cm-1": 44, "speed_km_per_s": 3.9, "lifetime_ps": 160, "percent_of_heat": 2.4}, {"branch": 3, "at": "q = (0, 1/9, 0)", "equivalent_wavevectors": 2, "frequency_cm-1": 57, "speed_km_per_s": 7.3, "lifetime_ps": 67, "percent_of_heat": 2.1}, {"branch": 3, "at": "q = (1/9, 1/9, 0)", "equivalent_wavevectors": 4, "frequency_cm-1": 84, "speed_km_per_s": 7.7, "lifetime_ps": 24, "percent_of_heat": 1.3}, {"branch": 3, "at": "q = (0, 1/9, 1/9)", "equivalent_wavevectors": 4, "frequency_cm-1": 86, "speed_km_per_s": 7.8, "lifetime_ps": 22, "percent_of_heat": 1.3}, {"branch": 1, "at": "q = (1/9, 2/9, −1/9)", "equivalent_wavevectors": 4, "frequency_cm-1": 66, "speed_km_per_s": 6.9, "lifetime_ps": 35, "percent_of_heat": 1.2}, {"branch": 2, "at": "q = (1/9, 0, 0)", "equivalent_wavevectors": 2, "frequency_cm-1": 36, "speed_km_per_s": 5.0, "lifetime_ps": 91, "percent_of_heat": 1.2}], "heat_capacity_weighted_anharmonic_linewidth_percent_of_frequency": 0.75, "cubic_forces_at_classical_thermal_displacements_percent_of_harmonic": 13, "four_phonon_percent_of_heat_carrying_phonons_scattering": 2, "tunnelling_percent_of_conductivity": 1}, "ground_state": {"method": "r²SCAN", "program": "dft", "energy_above_hull_meV_per_atom": 0, "magnetic_order": "antiferromagnetic"}, "notes_on_the_results": {"notes": ["The direction of the lowest principal value lies 28° from the normal to b and c.", "The conductivity would be 2% higher without four-phonon scattering, and 1% lower in the relaxation-time approximation.", "Our own correction for the longest sound waves, which phono3py's mesh samples poorly, gives 11% of the conductivity.", "By the fitted force constants, the lowest optical mode at Γ is 119 cm⁻¹, with 99% of its kinetic energy on O (65% on O1 and 33% on O2); and the lowest mode of the waves that double the cell, at q = (1/2, 1/2, 1/2), is 115 cm⁻¹, with 86% of its kinetic energy on Tc and 14% on O. A mode can be low because its atoms are heavy, so these shares needn't show which atom is held most loosely.", "A separate calculation of its harmonic spectrum, by frozen waves, found no imaginary mode at its own wavevectors.", "The remaining notes are on the crystal's structure and ground state.", "Without a U, the gap in r²SCAN of a compound with moments on an open d shell can be several times too narrow."]}, "run_times": {"this_property": ["Drawing of randomly displaced supercells: 3 s on 4 vCPUs (AMD EPYC).", "r²SCAN single point, 62 runs (spin-polarised): from 77 s (72 atoms, 36 k-points) to 6.5 min (120 atoms, 48 k-points) on 16 vCPUs (AMD EPYC), summing to 2.4 h.", "PBEsol+U single point (24 atoms, 32 k-points, spin-polarised): 14 s on 4 vCPUs (AMD EPYC).", "PBEsol+U single point (24 atoms, 144 k-points, spin-polarised): 7 s on 16 vCPUs (AMD EPYC).", "PBEsol+U relaxation, 2 runs (24 atoms, 32 k-points, spin-polarised): 7 s (2 steps) and 12 s (9 steps) on 16 vCPUs (AMD EPYC).", "PBEsol+U single point with band energies, 3 runs (24 atoms, 144 k-points, spin-polarised): from 15 s (bands at 30 k-points) to 30 s (bands at 104 k-points) on 16 vCPUs (AMD EPYC), summing to 64 s.", "PBEsol+U DFPT permittivity and Born charges with their ground state (24 atoms, 105 k-points, further k-points of its own for the field's response, spin-polarised): 73 s on 16 vCPUs (AMD EPYC).", "phono3py and FourPhonon, phonon Boltzmann transport with three-phonon scattering and randomly sampled four-phonon processes, after a fit of force constants to given forces (12 atoms, 729 three-phonon q-points): 6.8 min on 16 vCPUs (AMD EPYC).", "Together these used 42 vCPU-hours."]}}